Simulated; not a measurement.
{"formula": "Sr2YMn3O8", "space_group": "P4/mmm", "property": "plasma frequency and Fermi velocity", "method": {"name": "r²SCAN+U (U = 1.7 eV on Mn)", "program": "The DFT code and BoltzTraP2 26.3.1", "known_error": "In our tests on 28 metals, its plasma frequencies missed the measured ones by 13% in the median and were mostly too high, most of all in the magnets Fe and FeSn, at 1.7 and 2.6 times the measured."}, "notes": ["BoltzTraP2 interpolated the bands from 180 irreducible k-points. The sums over the Fermi surface are at 300 K, without spin–orbit coupling. The plasma frequency is Drude's, unscreened. All electrons are taken to have one mean free path λ, which isn't calculated. Correlations that make electrons heavier are left out.", "These figures depend on the U, and this method can leave a real Mott insulator metallic.", "These are the figures of the magnetic order that is given, and can change much with that order.", "The remaining notes are on the crystal's structure and ground state.", "r²SCAN+U can choose the wrong magnetic order, or give one to a crystal that really has none."], "caution": "Some of these results are doubtful; see the notes after them.", "values": {"plasma_frequency_eV": 2.76, "rms_fermi_velocity_1e5_m_per_s": 5.93, "resistivity_times_mean_free_path_1e-16_ohm_m2": 38.4, "lowest_plasma_frequency_eV": 0.01, "highest_plasma_frequency_eV": 3.38, "resistivity_times_mean_free_path_along_best_axis_1e-16_ohm_m2": 25.6, "resistivity_times_mean_free_path_along_worst_axis_1e-16_ohm_m2": null}, "structure": {"cell": {"a": 3.859, "c": 11.488}, "sites": [["Sr", "2g", 0, 0, 0.3439], ["Y", "1a", 0, 0, 0], ["Mn", "1d", 0.5, 0.5, 0.5], ["Mn", "2h", 0.5, 0.5, 0.158], ["O", "2e", 0, 0.5, 0.5], ["O", "2h", 0.5, 0.5, 0.3298], ["O", "4i", 0, 0.5, 0.1223]], "relaxed_in": "r²SCAN+U (U = 1.7 eV on Mn)", "starting_structure": "a guess, made by putting other elements into a known structure and scaling its cell"}, "ground_state": {"method": "r²SCAN+U", "program": "dft", "energy_above_hull_meV_per_atom": 16, "magnetic_order": "antiferromagnetic", "kind_of_order_is_decided_in_this_method": false}, "notes_on_the_results": {"notes": ["The plasma frequency is 3.38 eV in the ab plane and 0.01 along c, with a root mean square of 2.76. On their own k-mesh, these sums have 0.10 states per eV and atom at the Fermi level.", "The resistivity times λ is 25.6 × 10⁻¹⁶ Ω m² in the ab plane and over 100000 along c, with a harmonic mean of 38.4. A product of over 999 isn't given as a value, since it is only rough, and the k-mesh's noise can make it far too low.", "A plasma frequency under 0.2 eV may be mostly the k-mesh's noise.", "The remaining notes are on the crystal's structure and ground state.", "The Mn ions lie on a symmetry axis and, by a rough count from the net moment, may have their d level partly filled, and no run started from a Jahn–Teller distortion that alternates from ion to ion. So r²SCAN+U could have missed a gap that needs such a distortion, or an order of the orbitals or charges.", "The crystal comes out as a metal with its U, which suits insulators: a U favours moments, and an order of charges or orbitals that would open a gap can be missed."]}, "run_times": {"this_property": ["r²SCAN+U single point with band energies, 5 runs (28 atoms, 324 k-points, spin-polarised): from 50 s (bands at 77 k-points) to 2.5 min (bands at 320 k-points) on 16 vCPUs (AMD EPYC), summing to 8.6 min.", "BoltzTraP2, band interpolation and Boltzmann transport, 3 runs (28 atoms, 6 bands): from 3 s (42 irreducible k-points) to 4 s (180 irreducible k-points) on 4 vCPUs (Intel Xeon), summing to 10 s.", "Together these used 2.3 vCPU-hours."]}}